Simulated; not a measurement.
{"formula": "MnPt5", "space_group": "C2/m", "property": "surface energy and work function", "of": {"face": "(1 1 0)", "termination": "half a plane of Mn, with Pt at 0.66 Å beneath it as cut"}, "method": {"name": "r²SCAN on a slab", "program": "dft", "known_error": "In our r²SCAN tests on four faces of Fe and Ni, work functions were 0.25 to 1.0 eV too low, and Fe's mean surface energy matched measurement; other magnets' are untested."}, "notes": ["The slab was started in the crystal's magnetic order, and no other was tried at the face.", "The surface stress is rough: in our test on one face of a metal, it went from 0.8 to 1.9 N/m with the mesh and the thickness.", "The moments are sizes, for each element's outermost atoms, however deep those lie. Each is within a sphere whose radius is about 0.4 of its atom's shortest bond, so a change in that bond at the face changes the value by that alone.", "The cut leaves half of one plane on each side, and a face that ends in a whole plane can have very different values.", "The cut breaks 30.6 Pt–Pt (2.76 to 2.80 Å) and 26.3 Mn–Pt (2.75 to 2.81 Å) bonds per nm², for the two new faces together.", "The slab is bare and stoichiometric. A learned potential (PET-OMat) chose its cut and starting positions, from which r²SCAN relaxed it. A reconstruction may have been missed, and no other thickness was tried.", "The values leave out spin–orbit coupling.", "The remaining notes are on the crystal's structure and ground state.", "A non-collinear magnetic order, of which none was calculated, may be lower.", "r²SCAN can give a metal moments that are too large, or that the real one lacks, and can choose the wrong order."], "caution": "The crystal's structure or ground state is in some doubt; see the notes after the results.", "values": {"surface_energy_J_per_m2": 2.0, "work_function_eV": 4.72, "tensile_surface_stress_averaged_over_directions_N_per_m": 2.2, "outer_atoms_move_out_from_slab_middle_A": {"Mn": -0.2}, "moment_within_spheres_of_topmost_atoms_μB": {"Mn": 4.22}, "their_moment_within_spheres_in_the_crystal_μB": {"Mn": 4.09}}, "structure": {"cell": {"a": 4.793, "b": 8.395, "c": 4.792, "beta": 109.63}, "sites": [["Mn", "2a", 0, 0, 0], ["Pt", "2d", 0, 0.5, 0.5], ["Pt", "4g", 0, 0.3351, 0], ["Pt", "4h", 0, 0.1659, 0.5]], "relaxed_in": "r²SCAN", "starting_structure": "a calculated one from the Alexandria database", "slab": {"atoms": 72, "thickness_A": 11.9, "surface_cell": {"a": 6.21, "b": 14.7, "gamma": 89.5}}}, "ground_state": {"method": "r²SCAN", "program": "dft", "energy_above_hull_meV_per_atom": 42, "magnetic_order": "antiferromagnetic"}, "notes_on_the_results": {"notes": ["Another cut of this face gives 2.0 J/m², as the mean of its two sides.", "Another cut of this face gives 2.01 J/m², as the mean of its two sides.", "The remaining notes are on the crystal's structure and ground state.", "The crystal lies 42 meV per atom above another structure of this formula, one from Alexandria in space group Cmmm.", "In its magnetic order, a distortion shifts atoms by up to 0.02 Å, which is averaged out in the structure that is given."]}, "run_times": {"this_property": ["The learned potential PET-OMat, first guess at the structure, which DFT may not use (24 atoms): 10 s on 4 vCPUs (Intel Xeon).", "The learned potential PET-OMat, screening and relaxations of candidate slabs, 3 runs (at most 96 atoms): from 50 s (1 face) to 3.4 min (7 faces) on 16 vCPUs (AMD EPYC), summing to 5.3 min.", "r²SCAN relaxation in a fixed cell, 5 runs (72 atoms, spin-polarised, cell with vacuum): from 4.6 min (16 k-points, 6 steps) to 6.8 min (18 k-points, 5 steps) on 16 vCPUs (AMD EPYC), summing to 30 min.", "r²SCAN single point, 8 runs (spin-polarised): from 2.6 min (24 atoms, 612 k-points) to 9.0 min (72 atoms, 36 k-points, cell with vacuum) on 16 vCPUs (AMD EPYC), summing to 40 min.", "Together these used 20 vCPU-hours.", "These runs were for 5 cuts of its faces together."]}}